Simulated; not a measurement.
{"formula": "BaNi3Cu2", "space_group": "P6/mmm", "property": "plasma frequency and Fermi velocity", "method": {"name": "r²SCAN", "program": "The DFT code and BoltzTraP2 26.3.1", "known_error": "In our tests on 28 metals, its plasma frequencies missed the measured ones by 13% in the median and were mostly too high, most of all in the magnets Fe and FeSn, at 1.7 and 2.6 times the measured."}, "notes": ["BoltzTraP2 interpolated the bands from 468 irreducible k-points. The sums over the Fermi surface are at 300 K, without spin–orbit coupling. The plasma frequency is Drude's, unscreened. All electrons are taken to have one mean free path λ, which isn't calculated. Correlations that make electrons heavier are left out.", "These are the figures of the magnetic order that is given, and can change much with that order."], "caution": "The crystal's structure or ground state is in some doubt; see the notes after the results.", "values": {"plasma_frequency_eV": 2.95, "rms_fermi_velocity_1e5_m_per_s": 2.46, "resistivity_times_mean_free_path_1e-16_ohm_m2": 18.8, "lowest_plasma_frequency_eV": 2.57, "highest_plasma_frequency_eV": 3.58, "resistivity_times_mean_free_path_along_best_axis_1e-16_ohm_m2": 14.3, "resistivity_times_mean_free_path_along_worst_axis_1e-16_ohm_m2": 22.3, "spin_polarisation_of_current_percent": 19}, "structure": {"cell": {"a": 5.213, "c": 3.907}, "sites": [["Ba", "1a", 0, 0, 0], ["Ni", "3g", 0.5, 0, 0.5], ["Cu", "2c", "1/3", "2/3", 0]], "relaxed_in": "r²SCAN", "starting_structure": "a calculated one from the Alexandria database"}, "ground_state": {"method": "r²SCAN", "program": "dft", "energy_above_hull_meV_per_atom": 93, "magnetic_order": "ferromagnetic", "kind_of_order_is_decided_in_this_method": false}, "notes_on_the_results": {"notes": ["The plasma frequency is 2.57 eV in the ab plane and 3.58 along c, with a root mean square of 2.95.", "The resistivity times λ is 22.3 × 10⁻¹⁶ Ω m² in the ab plane and 14.3 along c, with a harmonic mean of 18.8.", "The mean plasma frequency is 2.27 eV for the majority spin and 1.88 eV for the minority spin, which add in squares. In these sums the two spins have 0.11 and 0.73 states per eV and atom, with root-mean-square velocities of 5.19 and 1.68 × 10⁵ m/s. With one relaxation time, the current's spin polarisation is 19%, in favour of the majority spin.", "The remaining notes are on the crystal's structure and ground state.", "The magnetic order is undecided, since the lowest states are too close to rank with confidence. DFT often gives a metal weak moments that the real one lacks, so this one's may not be real."]}, "run_times": {"this_property": ["r²SCAN single point with band energies (6 atoms, 1,400 k-points, bands at 84 k-points, spin-polarised): 33 s on 4 vCPUs (AMD EPYC).", "r²SCAN single point with band energies, 4 runs (6 atoms, 1,400 k-points, spin-polarised): from 14 s (bands at 468 k-points) to 24 s (bands at 320 k-points) on 16 vCPUs (AMD EPYC), summing to 76 s.", "BoltzTraP2, band interpolation and Boltzmann transport, 3 runs (6 atoms, 15 bands): from 8 s (84 irreducible k-points) to 9 s (468 irreducible k-points) on 4 vCPUs (AMD EPYC), summing to 26 s.", "Together these used 24 vCPU-minutes."]}}